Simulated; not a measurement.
{"formula": "Cr2SiO4", "space_group": "Fddd", "property": "the elastic constants, and the bulk, shear and Young's moduli", "method": {"name": "small strains, starting from the crystal as relaxed in rVV10", "program": "VASP 6.6.1", "run_in": "rVV10", "as_run": ["VASP strained the relaxed crystal, in rVV10."], "by_quantity": ["bulk modulus: rVV10, Hill's mean"], "in_general": "The cell is strained slightly along each independent direction, its atoms are relaxed, and the elastic constants are read from the stresses, in the ground state's own method and magnetic order. The moduli are Hill's means for a dense polycrystal at 0 K. They say how a perfect crystal gives at first, and nothing of when it yields or breaks. Our DFT code, VASP or ABINIT gives the forces and stresses, and our own scripts fit the constants to them. Outside our DFT code they also relax the atoms, and they correct VASP's stress for its cutoff."}, "notes": ["VASP strained the relaxed crystal, in rVV10."], "caution": "Some of these results are doubtful; see the notes after them.", "structure": {"origin_choice": 2, "cell": {"a": 5.781, "b": 9.693, "c": 11.109}, "sites": [["Cr", "16f", 0.125, 0.5005, 0.125], ["Si", "8a", 0.125, 0.125, 0.125], ["O", "32h", 0.0459, 0.2697, 0.4506]], "relaxed_in": "rVV10", "starting_structure": "a measured one from the Crystallography Open Database"}, "values": {"bulk_modulus_in_GPa": 114, "shear_modulus_in_GPa": 63, "Young's_modulus_in_GPa": 161}, "notes_on_the_results": {"notes": ["Elastic constants in GPa (atoms relaxed under strains of about 1%, x along a and y in the plane of a and b): C₁₁ = 310, C₁₂ = 49.1, C₁₃ = 152, C₂₂ = 93.6, C₂₃ = 62.5, C₃₃ = 343, C₄₄ = 47.4, C₅₅ = 84.2, C₆₆ = 51.4.", "A polycrystal, by Hill's mean: bulk modulus 114 GPa, shear modulus 63.5 GPa, Young's modulus 161 GPa, Poisson's ratio 0.27. The crystal is so anisotropic that the mean is only a rough guide, since Reuss's and Voigt's bounds put the bulk modulus between 86.6 and 142 GPa."]}, "run_times": {"this_calculation": ["The learned potential PET-OMat, finite-difference Hessian to precondition DFT's relaxation, 7 runs (14 atoms): 12 to 17 s each on 4 vCPUs (AMD EPYC), summing to 1.8 min.", "VASP, rVV10 relaxation in a fixed cell for the elastic constants, 7 runs (14 atoms, 5×5×5 k-mesh, spin-polarised): from 3.2 min (2 steps) to 23 min (7 steps) on 16 vCPUs, summing to 1.8 h.", "Together these used 29 vCPU-hours."]}}